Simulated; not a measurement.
{"formula": "C14H12IN3O6", "space_group": "P-1", "property": "electric field gradients and quadrupole couplings", "method": {"name": "r²SCAN+rVV10", "program": "dft", "known_error": "In our tests on 74 crystals, 83 quadrupole couplings of various elements lay typically 10% from the measured ones, and within 25% four times in five, though small ones can be far off."}, "notes": ["The gradients are for atoms at rest. Vzz is the tensor's principal value of largest size. A coupling is the size of eQVzz/h, for the isotope's tabulated quadrupole moment Q (Stone, IAEA, INDC(NDS)-0833, 2021). A site's number counts its element's sites in the structure's order.", "Spin–orbit coupling is left out, which can move the gradients at and beside I. In our tests it moved some heavy elements' by next to nothing, and Bi's in Bi₂Se₃ by over half.", "Our tests had no ²H, and no ¹⁴N in a molecule. Where water or a CH₃, NH₃ or NH₄ group turns, a measured coupling is an average, and can be far smaller."], "caution": "Some of these results are doubtful; see the notes after them.", "structure": {"cell": {"a": 8.281, "b": 8.714, "c": 11.745, "alpha": 111.17, "beta": 102.09, "gamma": 94.35}, "sites": [["C", "2i", 0.0018, 0.2706, 0.0994], ["C", "2i", 0.0019, 0.435, 0.2009], ["C", "2i", 0.0084, 0.7428, 0.3955], ["C", "2i", 0.0655, 0.404, 0.6027], ["C", "2i", 0.0717, 0.5591, 0.6994], ["C", "2i", 0.0743, 0.5837, 0.1999], ["C", "2i", 0.0772, 0.7363, 0.2959], ["C", "2i", 0.3797, 0.3078, 0.7797], ["C", "2i", 0.3922, 0.4749, 0.8548], ["C", "2i", 0.4451, 0.2539, 0.675], ["C", "2i", 0.4543, 0.4542, 0.2775], ["C", "2i", 0.472, 0.623, 0.3506], ["C", "2i", 0.4765, 0.5944, 0.8254], ["C", "2i", 0.487, 0.7734, 0.9029], ["H", "2i", 0.0131, 0.8603, 0.4723], ["H", "2i", 0.054, 0.2869, 0.0262], ["H", "2i", 0.0764, 0.1928, 0.1371], ["H", "2i", 0.1249, 0.8004, 0.945], ["H", "2i", 0.1199, 0.3995, 0.5255], ["H", "2i", 0.1293, 0.5791, 0.1228], ["H", "2i", 0.1339, 0.8145, 0.7534], ["H", "2i", 0.1961, 0.6953, 0.6243], ["H", "2i", 0.3363, 0.512, 0.9339], ["H", "2i", 0.3889, 0.3629, 0.3014], ["H", "2i", 0.4277, 0.0048, 0.0754], ["H", "2i", 0.431, 0.123, 0.6162], ["O", "2i", 0.243, 0.2313, 0.9077], ["O", "2i", 0.2715, 0.0368, 0.739], ["O", "2i", 0.3262, 0.5598, 0.4793], ["O", "2i", 0.4224, 0.8199, 0.5276], ["O", "2i", 0.4214, 0.818, 0.9922], ["O", "2i", 0.4291, 0.1254, 0.1313], ["N", "2i", 0.1532, 0.7012, 0.6999], ["N", "2i", 0.291, 0.1831, 0.8108], ["N", "2i", 0.4014, 0.6717, 0.4599], ["I", "2i", 0.1897, 0.9565, 0.2904]], "relaxed_in": "r²SCAN+rVV10", "starting_structure": "a measured one from the Crystallography Open Database"}, "values": {"sites": {"C1": {"Vzz_1e21_V_per_m2": 0.85, "asymmetry": 0.7}, "C2": {"Vzz_1e21_V_per_m2": 2.08, "asymmetry": 0.24}, "C3": {"Vzz_1e21_V_per_m2": 2.52, "asymmetry": 0.21}, "C4": {"Vzz_1e21_V_per_m2": 1.88, "asymmetry": 0.23}, "C5": {"Vzz_1e21_V_per_m2": -2.68, "asymmetry": 0.88}, "C6": {"Vzz_1e21_V_per_m2": 2.32, "asymmetry": 0.16}, "C7": {"Vzz_1e21_V_per_m2": 2.83, "asymmetry": 0.93}, "C8": {"Vzz_1e21_V_per_m2": -2.77, "asymmetry": 0.67}, "C9": {"Vzz_1e21_V_per_m2": 3.86, "asymmetry": 0.21}, "C10": {"Vzz_1e21_V_per_m2": 3.83, "asymmetry": 0.34}, "C11": {"Vzz_1e21_V_per_m2": 3.94, "asymmetry": 0.21}, "C12": {"Vzz_1e21_V_per_m2": -2.81, "asymmetry": 0.66}, "C13": {"Vzz_1e21_V_per_m2": 2.11, "asymmetry": 0.46}, "C14": {"Vzz_1e21_V_per_m2": 3.73, "asymmetry": 0.7}, "H1": {"Vzz_1e21_V_per_m2": 2.89, "asymmetry": 0.07, "isotope": "2H", "quadrupole_coupling_size_MHz": 0.2, "highest_NQR_line_MHz": 0.153}, "H2": {"Vzz_1e21_V_per_m2": 2.82, "asymmetry": 0.04, "isotope": "2H", "quadrupole_coupling_size_MHz": 0.195, "highest_NQR_line_MHz": 0.148}, "H3": {"Vzz_1e21_V_per_m2": 2.75, "asymmetry": 0.03, "isotope": "2H", "quadrupole_coupling_size_MHz": 0.19, "highest_NQR_line_MHz": 0.144}, "H4": {"Vzz_1e21_V_per_m2": 2.75, "asymmetry": 0.02, "isotope": "2H", "quadrupole_coupling_size_MHz": 0.19, "highest_NQR_line_MHz": 0.144}, "H5": {"Vzz_1e21_V_per_m2": 2.87, "asymmetry": 0.08, "isotope": "2H", "quadrupole_coupling_size_MHz": 0.198, "highest_NQR_line_MHz": 0.152}, "H6": {"Vzz_1e21_V_per_m2": 2.86, "asymmetry": 0.07, "isotope": "2H", "quadrupole_coupling_size_MHz": 0.198, "highest_NQR_line_MHz": 0.152}, "H7": {"Vzz_1e21_V_per_m2": 3.76, "asymmetry": 0.16, "isotope": "2H", "quadrupole_coupling_size_MHz": 0.26, "highest_NQR_line_MHz": 0.205}, "H8": {"Vzz_1e21_V_per_m2": 3.62, "asymmetry": 0.17, "isotope": "2H", "quadrupole_coupling_size_MHz": 0.25, "highest_NQR_line_MHz": 0.198}, "H9": {"Vzz_1e21_V_per_m2": 2.86, "asymmetry": 0.02, "isotope": "2H", "quadrupole_coupling_size_MHz": 0.198, "highest_NQR_line_MHz": 0.149}, "H10": {"Vzz_1e21_V_per_m2": 2.88, "asymmetry": 0.02, "isotope": "2H", "quadrupole_coupling_size_MHz": 0.199, "highest_NQR_line_MHz": 0.15}, "H11": {"Vzz_1e21_V_per_m2": 2.19, "asymmetry": 0.17, "isotope": "2H", "quadrupole_coupling_size_MHz": 0.152, "highest_NQR_line_MHz": 0.12}, "H12": {"Vzz_1e21_V_per_m2": 2.77, "asymmetry": 0.02, "isotope": "2H", "quadrupole_coupling_size_MHz": 0.192, "highest_NQR_line_MHz": 0.145}, "O1": {"Vzz_1e21_V_per_m2": -22.0, "asymmetry": 0.68, "isotope": "17O", "quadrupole_coupling_size_MHz": 13.6, "highest_NQR_line_MHz": 3.79}, "O2": {"Vzz_1e21_V_per_m2": -22.3, "asymmetry": 0.63, "isotope": "17O", "quadrupole_coupling_size_MHz": 13.8, "highest_NQR_line_MHz": 3.89}, "O3": {"Vzz_1e21_V_per_m2": -21.5, "asymmetry": 0.74, "isotope": "17O", "quadrupole_coupling_size_MHz": 13.3, "highest_NQR_line_MHz": 3.67}, "O4": {"Vzz_1e21_V_per_m2": -22.5, "asymmetry": 0.62, "isotope": "17O", "quadrupole_coupling_size_MHz": 13.9, "highest_NQR_line_MHz": 3.92}, "O5": {"Vzz_1e21_V_per_m2": -12.6, "asymmetry": 0.47, "isotope": "17O", "quadrupole_coupling_size_MHz": 7.77, "highest_NQR_line_MHz": 2.24}, "O6": {"Vzz_1e21_V_per_m2": 12.3, "asymmetry": 0.13, "isotope": "17O", "quadrupole_coupling_size_MHz": 7.63, "highest_NQR_line_MHz": 2.28}, "N1": {"Vzz_1e21_V_per_m2": -8.36, "asymmetry": 0.21, "isotope": "14N", "quadrupole_coupling_size_MHz": 4.13, "highest_NQR_line_MHz": 3.32}, "N2": {"Vzz_1e21_V_per_m2": -2.12, "asymmetry": 0.18, "isotope": "14N", "quadrupole_coupling_size_MHz": 1.05, "highest_NQR_line_MHz": 0.832}, "N3": {"Vzz_1e21_V_per_m2": -2.01, "asymmetry": 0.41, "isotope": "14N", "quadrupole_coupling_size_MHz": 0.995, "highest_NQR_line_MHz": 0.847}, "I": {"Vzz_1e21_V_per_m2": 104, "asymmetry": 0.09, "Vzz_axis": "towards a neighbouring C", "isotope": "127I", "quadrupole_coupling_size_MHz": 1731, "highest_NQR_line_MHz": 518}}}, "ground_state": {"method": "r²SCAN+rVV10", "program": "dft", "energy_above_hull_meV_per_atom": 400, "magnetic_order": "none"}, "notes_on_the_results": {"notes": ["By Löwdin's projections, I's p orbital along the axis of Vzz holds 1.12 electrons, and the two across it 1.93 each on average. These counts move charge from anions to cations, so they compare only between sites with like neighbours, and to about 0.03 electron. In our tests such counts followed large changes of a gradient, but not always those of about 10%.", "Where the asymmetry is near 1, Vzz's sign and axis say little.", "The remaining notes are on the crystal's structure and ground state.", "In our tests on crystals of molecules, so narrow a gap in r²SCAN+rVV10 was typically 25 to 40% narrower than HSE06's, which may itself be too narrow."]}, "run_times": {"this_property": ["r²SCAN+rVV10 single point with electric field gradients (72 atoms, 60 k-points): 63 s on 16 vCPUs (Intel Xeon).", "r²SCAN+rVV10 single point (72 atoms, 60 k-points): 94 s on 16 vCPUs (Intel Xeon).", "Together these used 42 vCPU-minutes."]}}